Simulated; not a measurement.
{"formula": "CuMn3Fe8O16", "space_group": "R3m", "property": "magnetic ground state among collinear orders", "method": {"name": "r²SCAN+U (U = 1.7 eV on Mn and 2.5 eV on Fe)", "program": "dft", "known_error": "On oxides and halides with a U in our tests, it told rightly whether a magnet has a net moment or is an antiferromagnet in 158 of 184, missed measured ordered moments by 0.3 μB on average, and gave an order to 10 of 11 that really have none. Its competing phases and elements may have used any of our builds. Put on one zero, their energies agreed within 0.13 meV per atom in nine of ten, but about one magnetic run in fifty ended in another state."}, "notes": ["The moments are spins alone, and a site's is that within a sphere whose radius is about 0.4 of its atom's shortest bond.", "A label such as Mn1 counts that element's sites, in the structure's order.", "The polarisation is averaged over about 0.1 eV.", "r²SCAN binds monovalent Cu in oxides too weakly against divalent Cu and the metal, by about 0.1 eV for each Cu atom in our test against measurement. So it makes Cu₂O unstable against CuO and Cu, though the real one is stable."], "caution": "Some of these results are doubtful; see the notes after them.", "values": {"magnetic_order": "ferrimagnetic", "kind_of_order_is_decided_in_this_method": true, "net_moment_μB_per_formula_unit": 24.0, "magnetisation_T": 0.91, "site_moments_μB": {"Cu": -0.52, "Mn1": -3.92, "Mn2": -3.92, "Mn3": -3.92, "Fe1": 3.97, "Fe2": 3.99, "Fe3": 3.98, "Fe4": 3.98, "O1": 0.25, "O2": 0.26, "O3": 0.27, "O4": 0.27, "O5": 0.26, "O6": 0.26, "O7": 0.2, "O8": 0.25}, "spin_polarisation_at_fermi_level_percent": 92, "whole_band_gap_of_the_insulating_spin_eV": 1.06, "list_of_orders": [{"order": "the ground state's order (spins opposed in none of the Fe1–Fe4 pairs at 3.01 Å, none of the Fe2–Fe3 pairs at 3.04 Å, none of the Fe2–Fe4 pairs at 3.05 Å and all of the Fe4–Mn3 pairs at 3.53 Å)", "energy_meV_per_magnetic_atom": -116}, {"order": "spins opposed in all of the Fe1–Fe4 pairs at 3.01 Å, none of the Fe2–Fe3 pairs at 3.04 Å, none of the Fe2–Fe4 pairs at 3.05 Å and all of the Fe4–Mn3 pairs at 3.53 Å", "energy_meV_per_magnetic_atom": -105}, {"order": "spins opposed in all of the Fe1–Fe4 pairs at 3.01 Å, none of the Fe2–Fe3 pairs at 3.04 Å, none of the Fe2–Fe4 pairs at 3.05 Å and none of the Fe4–Mn3 pairs at 3.53 Å", "energy_meV_per_magnetic_atom": -101}, {"order": "parallel spins on Mn1, Mn2, Mn3, Fe1, Fe2, Fe3 and Fe4 with Cu opposed", "energy_meV_per_magnetic_atom": 0}]}, "structure": {"cell": {"a": 6.008, "c": 29.526}, "sites": [["Cu", "3a", 0, 0, 0.0005], ["Mn", "3a", 0, 0, 0.125], ["Mn", "3a", 0, 0, 0.4997], ["Mn", "3a", 0, 0, 0.6254], ["Fe", "3a", 0, 0, 0.3124], ["Fe", "3a", 0, 0, 0.8128], ["Fe", "9b", 0.1663, 0.8337, 0.8963], ["Fe", "9b", 0.1672, 0.8328, 0.3956], ["O", "3a", 0, 0, 0.1933], ["O", "3a", 0, 0, 0.4315], ["O", "3a", 0, 0, 0.6932], ["O", "3a", 0, 0, 0.9325], ["O", "9b", 0.1517, 0.8483, 0.2692], ["O", "9b", 0.1516, 0.8484, 0.7689], ["O", "9b", 0.1795, 0.8205, 0.0222], ["O", "9b", 0.1814, 0.8186, 0.5229]], "relaxed_in": "r²SCAN+U (U = 1.7 eV on Mn and 2.5 eV on Fe)", "starting_structure": "a calculated one from the Materials Project"}, "ground_state": {"method": "r²SCAN+U", "program": "dft", "energy_above_hull_meV_per_atom": 31}, "notes_on_the_results": {"notes": ["By their coarse meshes of k-points, the list's energies can be several meV off.", "Spins are parallel out to 3.02 Å, and opposed in all of the Fe4–Mn3 pairs at 3.51 Å and in all of the Cu–Fe4 pairs at 3.51 Å.", "This is the lowest state found from 58 collinear starts. The list's distances and energies, per Cu or Mn or Fe atom, are from rougher runs with fewer k-points, on the structure relaxed from parallel spins. With the two compared states relaxed and with the full k-points, this state lies 129 meV per Cu or Mn or Fe atom below the state whose large Mn and Fe spins are parallel. The list leaves out further states, from −103 up.", "The electrons with a U may settle in several states, and this is the lowest that a search found in this cell.", "The ground state's Fermi level lies about 0.2 eV below a gap of about 0.8 eV, with 1 hole between them for every 28 atoms. It is a half-metal, with its gap in the minority spin. The polarisation's average reaches an edge of that gap, so the polarisation isn't a half-metal's 100% in the other spin, and the crystal may only be near one.", "The crystal comes out as a metal with its U, which suits insulators: a U favours moments, and an order of charges or orbitals that would open a gap can be missed."]}}